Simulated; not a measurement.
{"material": "amorphous SiO₂/largely crystalline HfO₂ with an oxide layer of 75% P and 25% Y", "family": "dipole layers between amorphous silica and largely crystalline hafnia", "design": {"dopant": "P", "codopant": "Y", "share": 25}, "added_cations_1e14_per_cm2": {"P": 5.44, "Y": 1.81}, "method": "Learned potentials made this structure. NEP89 quenched the two films, and PET-MAD relaxed them, and then, with every mass set to 25 u, melted the middle of the stack at 5000 K, held it at 3200 K for 4.5 ps, cooled it to 1400 K in 9 ps and then to 100 K, and relaxed it. r²SCAN at 500 eV (PAW, Γ point, dipole correction) then relaxed it for up to 12 steps, towards 0.12 eV/Å. Atoms tagged 0 stayed where the potentials put them, and those tagged 2 moved as one body. The undoped stacks' and crystalline oxides' values were calculated beforehand in the DFT code, with the same PAW files. A threshold shift is the vacuum step of a blank, which is the same stack with a layer of HfO₂, less this stack's. Each film's order is measured by the strongest Bragg peak of its outermost 12 cations, which is 1 in a perfect crystal. With only that many atoms, even a glass has a sizeable peak by chance. They are mostly atoms that are held during the melt, so either film can be less ordered nearer the layer. A cell counts only if a chain of bonds to oxygen joins the silica to the hafnia. By our own rule, a bond is within 1.25 times the sum of two covalent radii, or 3.1 Å for Ag, Cd, Hg, Tl, Pb, Bi and Po. This test wasn't applied to the blank's cells, or to those of the check against measurements. In trials with P alone, no chain of bonds joined the silica to the hafnia in 3 of 16 cells. The shift of such a cell is that of two separate faces with the oxide between them, and not of a bonded gate stack.", "check_against_measurements": "This method missed its check: for six elements, differences between mean shifts were 0.32 V off, where 0.25 was allowed and predicting no change gives 0.44. That supports a large change's direction, and not its size. The other quantities are unchecked. No measured shift was compared for P. Measured with Y alone, in other stacks: −0.14 V for 0.1 nm of its oxide, and −0.22 V for 0.7 nm (Zheng et al., IEEE Transactions on Electron Devices, 2022).", "limits": "There is no silicon channel, gate metal or fixed charge, and the layer was put at the interface by hand. The potentials have no explicit long-range electrostatics. PET-MAD's energies favour large dipoles more than r²SCAN's do, so it probably exaggerates differences between layers. The slab's free faces can set its gap. The melt's height is fixed by an assumed volume for each oxide, which the added thickness mostly repeats.", "zero_of_the_shifts": "The blank only adds HfO₂ to HfO₂, which should shift nothing, yet its vacuum step lies 0.26 ± 0.05 V from that of the stack with no layer, for an unknown cause. So the zero of these shifts is unsure by about that much, and those from the blank were mostly more negative than the measured ones.", "threshold_shift_of_all_cells_V": {"mean": -0.42, "standard_error": 0.111, "cells": 114, "mean_from_the_stack_with_no_layer": -0.139}, "r2SCAN": {"vacuum_step_hafnia_less_silica_eV": -2.717, "slab_gap_eV": 3.728, "highest_filled_state_shares": {"Si": 0.0, "O": 0.95, "Hf": 0.01, "P": 0.04, "Y": 0.01}, "lowest_empty_state_shares": {"Si": 0.0, "O": 0.39, "Hf": 0.61, "P": 0.0, "Y": 0.0}, "threshold_shift_V": 0.785, "largest_force_left_eV_per_angstrom": 0.107, "dopants": {"P": {"effective_coordination_number": 3.83, "oxygen_bond_angstrom": 1.539, "share_of_its_oxygens_on_Si": 0.05, "share_of_its_oxygens_on_Hf": 0.43}, "Y": {"effective_coordination_number": 4.47, "oxygen_bond_angstrom": 2.239, "share_of_its_oxygens_on_Si": 0.11, "share_of_its_oxygens_on_Hf": 0.22}}, "strongest_Bragg_peak_of_the_outermost": {"Hf": 1.0, "Si": 0.67}, "fewest_bonds_to_cut_to_part_the_films": 3, "Si_O_Si_bridges": 47, "oxygens_on_one_Si": 2, "O_O_bonds": 0}, "structure_from_the_learned_potentials": {"cell_angstrom": [10.5, 10.5, 30.0], "elements": "Si O O O O Si Si O O O Si O Si O O Si Si O Si Si O O O O O O O Si O O Si O O O O O O O Si O Si Si O O Si O Si O O O O Si O O O O Si O O O Si O O Si O O Si O O Si Si Si O Hf Hf O O O O O O O O Hf O Hf O O O O O Hf O Hf O Hf O O O O O Hf Hf O O Hf Hf O O O O O Hf Hf O O O O Hf Hf O O O O Hf Hf O O O O Hf Hf O O Hf Hf O Hf Hf O O O Hf O O O O P O P O O P O O O O O P O Y P O O O O Y P O O", "tags": "00000101101101110010101010110010110000110110010101101101111000011010010022122212111111222121212112212111221211122211112212211211122222211221221111111111111111111111111111", "positions_angstrom": [[2.89, 8.423, 5.716], [7.888, 6.806, 6.064], [8.286, 2.009, 7.043], [9.665, 8.575, 5.568], [4.387, 8.602, 5.141], [8.964, 2.869, 11.518], [6.776, 9.222, 8.598], [4.153, 3.523, 9.612], [0.579, 5.108, 12.908], [8.072, 8.752, 7.734], [0.121, 9.498, 12.124], [0.154, 5.573, 10.346], [1.938, 3.24, 6.783], [7.296, 0.064, 9.385], [8.634, 6.147, 12.98], [9.108, 5.434, 9.848], [1.843, 8.073, 8.257], [3.144, 2.26, 6.304], [8.253, 7.312, 11.939], [1.388, 6.0, 6.258], [5.938, 2.038, 10.468], [4.971, 0.527, 5.551], [1.518, 8.64, 12.238], [1.742, 9.541, 5.359], [8.504, 4.03, 10.452], [8.966, 5.626, 8.253], [8.277, 6.67, 10.457], [9.594, 4.97, 13.509], [0.643, 9.047, 7.716], [0.4, 2.81, 6.479], [0.506, 1.23, 10.027], [2.182, 4.626, 6.02], [4.158, 8.343, 11.55], [9.017, 3.532, 13.01], [7.006, 9.18, 5.306], [5.868, 2.868, 5.995], [1.496, 6.551, 7.79], [10.315, 5.756, 5.96], [2.619, 7.922, 11.306], [6.099, 8.312, 9.749], [8.16, 8.385, 6.14], [6.88, 0.784, 10.787], [8.097, 1.497, 11.576], [10.125, 0.452, 6.088], [8.85, 5.644, 6.629], [2.118, 1.546, 9.965], [0.329, 9.528, 6.178], [2.192, 8.271, 9.782], [4.987, 1.571, 8.055], [10.402, 2.395, 10.978], [2.459, 6.343, 11.521], [9.874, 1.693, 7.06], [0.191, 10.32, 10.723], [6.062, 10.192, 11.648], [2.157, 7.042, 5.281], [6.721, 7.764, 12.239], [5.718, 8.636, 11.307], [2.075, 3.901, 11.059], [9.313, 8.524, 12.01], [5.635, 9.435, 7.471], [4.702, 1.822, 6.462], [6.578, 3.609, 8.357], [3.113, 8.473, 7.333], [1.297, 5.238, 11.464], [0.116, 10.294, 13.501], [1.97, 3.516, 8.368], [2.605, 3.103, 9.783], [10.328, 1.296, 8.545], [8.047, 4.34, 6.165], [5.444, 2.717, 9.118], [7.188, 3.207, 6.887], [5.518, 9.542, 5.858], [3.518, 2.119, 23.031], [0.017, 0.648, 24.425], [1.588, 7.489, 19.568], [7.013, 2.118, 23.036], [5.262, 4.606, 24.801], [5.268, 7.047, 24.852], [5.356, 8.577, 21.218], [5.269, 9.855, 24.798], [0.167, 3.582, 19.17], [9.253, 6.25, 17.432], [8.706, 8.903, 20.921], [3.516, 10.039, 20.674], [7.333, 6.626, 19.935], [0.211, 4.78, 20.749], [0.014, 4.646, 22.844], [0.012, 7.37, 23.039], [0.022, 9.898, 22.84], [8.462, 1.058, 20.709], [1.77, 9.853, 24.795], [5.409, 7.553, 19.429], [3.515, 4.647, 22.846], [3.575, 4.493, 20.759], [0.015, 2.121, 23.038], [6.881, 4.71, 20.615], [1.661, 8.753, 21.212], [3.515, 7.368, 23.042], [8.763, 4.606, 24.8], [10.202, 6.5, 19.953], [7.02, 7.366, 23.033], [1.75, 2.14, 19.372], [8.841, 7.711, 19.01], [1.764, 3.396, 21.197], [1.769, 1.794, 24.848], [3.518, 0.648, 24.423], [6.842, 9.868, 17.053], [8.761, 7.05, 24.859], [2.248, 2.108, 17.303], [0.0, 1.098, 19.231], [8.782, 3.859, 21.004], [3.521, 9.892, 22.841], [7.016, 5.9, 24.428], [8.764, 3.236, 23.326], [5.341, 3.584, 21.306], [3.539, 7.552, 16.705], [2.055, 5.882, 20.698], [3.54, 3.216, 19.279], [7.014, 0.65, 24.427], [8.765, 8.486, 23.324], [5.148, 0.676, 20.778], [1.763, 4.602, 24.8], [8.769, 9.859, 24.792], [8.141, 0.738, 18.079], [8.892, 2.449, 19.185], [1.765, 8.484, 23.324], [0.116, 8.864, 19.087], [1.855, 0.738, 20.903], [6.397, 9.359, 19.006], [5.263, 1.799, 24.854], [5.264, 3.238, 23.326], [5.268, 8.484, 23.325], [1.759, 7.045, 24.854], [7.016, 9.896, 22.843], [0.011, 5.898, 24.43], [6.899, 10.297, 20.8], [2.7, 10.337, 16.29], [1.766, 3.236, 23.324], [3.512, 5.898, 24.431], [1.752, 6.448, 17.869], [8.763, 1.799, 24.853], [7.016, 4.644, 22.845], [10.462, 10.184, 20.658], [7.02, 3.5, 19.025], [6.298, 4.763, 16.243], [7.76, 0.702, 15.747], [5.312, 9.149, 15.923], [6.323, 6.251, 16.16], [3.056, 0.392, 18.754], [4.309, 8.096, 15.443], [2.033, 5.955, 15.382], [10.167, 0.318, 16.392], [2.683, 6.106, 16.683], [7.676, 6.758, 15.528], [9.554, 5.168, 15.15], [3.515, 8.294, 19.414], [8.273, 8.664, 17.332], [3.365, 8.468, 14.378], [9.237, 6.492, 15.937], [4.991, 5.64, 19.881], [5.065, 3.483, 17.674], [8.927, 1.119, 16.686], [4.664, 1.333, 17.056], [9.16, 2.587, 17.031], [10.043, 7.641, 15.408], [5.271, 6.817, 15.101], [0.959, 9.408, 15.205], [3.184, 0.884, 17.252], [3.7, 5.07, 17.132], [6.082, 6.965, 17.486]]}, "structure_after_r2SCAN": {"cell_angstrom": [10.5, 10.5, 30.0], "elements": "Si O O O O Si Si O O O Si O Si O O Si Si O Si Si O O O O O O O Si O O Si O O O O O O O Si O Si Si O O Si O Si O O O O Si O O O O Si O O O Si O O Si O O Si O O Si Si Si O Hf Hf O O O O O O O O Hf O Hf O O O O O Hf O Hf O Hf O O O O O Hf Hf O O Hf Hf O O O O O Hf Hf O O O O Hf Hf O O O O Hf Hf O O O O Hf Hf O O Hf Hf O Hf Hf O O O Hf O O O O P O P O O P O O O O O P O Y P O O O O Y P O O", "tags": "00000101101101110010101010110010110000110110010101101101111000011010010022122212111111222121212112212111221211122211112212211211122222211221221111111111111111111111111111", "positions_angstrom": [[2.89, 8.423, 5.716], [7.888, 6.806, 6.064], [8.286, 2.009, 7.043], [9.665, 8.575, 5.568], [4.387, 8.602, 5.141], [8.997, 2.843, 11.494], [6.776, 9.222, 8.598], [4.16, 3.521, 9.608], [0.62, 5.112, 12.889], [8.072, 8.752, 7.734], [0.126, 9.466, 12.093], [0.182, 5.565, 10.332], [1.938, 3.24, 6.783], [7.295, 0.063, 9.383], [8.679, 6.145, 12.983], [9.134, 5.418, 9.837], [1.843, 8.073, 8.257], [3.144, 2.26, 6.304], [8.26, 7.293, 11.932], [1.388, 6.0, 6.258], [5.933, 2.023, 10.469], [4.971, 0.527, 5.551], [1.506, 8.574, 12.241], [1.742, 9.541, 5.359], [8.552, 4.001, 10.424], [8.966, 5.626, 8.253], [8.29, 6.638, 10.462], [9.634, 4.947, 13.477], [0.643, 9.047, 7.716], [0.4, 2.81, 6.479], [0.532, 1.203, 10.009], [2.182, 4.626, 6.02], [4.165, 8.353, 11.556], [9.056, 3.516, 12.981], [7.006, 9.18, 5.306], [5.868, 2.868, 5.995], [1.496, 6.551, 7.79], [10.315, 5.756, 5.96], [2.636, 7.901, 11.296], [6.11, 8.307, 9.754], [8.16, 8.385, 6.14], [6.886, 0.777, 10.785], [8.109, 1.489, 11.561], [10.125, 0.452, 6.088], [8.85, 5.644, 6.629], [2.142, 1.522, 9.938], [0.329, 9.528, 6.178], [2.199, 8.272, 9.784], [4.987, 1.571, 8.055], [10.437, 2.349, 10.985], [2.507, 6.316, 11.483], [9.874, 1.693, 7.06], [0.233, 10.284, 10.698], [6.091, 10.176, 11.66], [2.157, 7.042, 5.281], [6.726, 7.734, 12.24], [5.732, 8.625, 11.31], [2.088, 3.871, 11.054], [9.301, 8.522, 11.981], [5.635, 9.435, 7.471], [4.702, 1.822, 6.462], [6.578, 3.609, 8.357], [3.113, 8.473, 7.333], [1.331, 5.222, 11.439], [0.126, 10.254, 13.478], [1.97, 3.516, 8.368], [2.618, 3.085, 9.769], [10.328, 1.296, 8.545], [8.047, 4.34, 6.165], [5.45, 2.713, 9.117], [7.188, 3.207, 6.887], [5.518, 9.542, 5.858], [3.488, 2.006, 22.998], [-0.012, 0.535, 24.391], [1.556, 7.359, 19.552], [6.984, 2.005, 23.003], [5.233, 4.492, 24.768], [5.239, 6.934, 24.819], [5.338, 8.446, 21.181], [5.24, 9.742, 24.764], [0.153, 3.453, 19.13], [9.249, 6.148, 17.409], [8.675, 8.776, 20.909], [3.493, 9.906, 20.643], [7.296, 6.505, 19.913], [0.18, 4.641, 20.706], [-0.015, 4.533, 22.811], [-0.018, 7.256, 23.006], [-0.007, 9.784, 22.807], [8.43, 0.923, 20.65], [1.74, 9.739, 24.762], [5.38, 7.424, 19.377], [3.485, 4.534, 22.813], [3.549, 4.369, 20.722], [-0.014, 2.008, 23.005], [6.85, 4.58, 20.563], [1.632, 8.632, 21.187], [3.486, 7.254, 23.008], [8.734, 4.493, 24.767], [10.168, 6.365, 19.931], [6.99, 7.252, 23.0], [1.737, 2.008, 19.324], [8.813, 7.576, 18.981], [1.74, 3.264, 21.161], [1.74, 1.681, 24.815], [3.489, 0.535, 24.39], [6.822, 9.765, 17.004], [8.732, 6.937, 24.826], [2.312, 1.984, 17.266], [-0.013, 0.973, 19.2], [8.749, 3.725, 20.966], [3.492, 9.779, 22.808], [6.986, 5.786, 24.395], [8.734, 3.123, 23.293], [5.312, 3.471, 21.276], [3.552, 7.412, 16.687], [2.017, 5.747, 20.662], [3.529, 3.097, 19.249], [6.985, 0.537, 24.394], [8.736, 8.372, 23.291], [5.12, 0.545, 20.769], [1.734, 4.489, 24.767], [8.74, 9.746, 24.759], [8.137, 0.609, 18.039], [8.866, 2.324, 19.125], [1.735, 8.37, 23.291], [0.08, 8.735, 19.066], [1.839, 0.615, 20.862], [6.345, 9.247, 18.954], [5.234, 1.686, 24.821], [5.235, 3.125, 23.293], [5.239, 8.371, 23.292], [1.73, 6.931, 24.821], [6.987, 9.782, 22.81], [-0.019, 5.785, 24.396], [6.867, 10.158, 20.759], [2.711, 10.199, 16.259], [1.737, 3.123, 23.291], [3.483, 5.784, 24.398], [1.748, 6.334, 17.852], [8.734, 1.685, 24.82], [6.987, 4.53, 22.812], [10.426, 10.062, 20.617], [6.987, 3.374, 18.976], [6.288, 4.606, 16.201], [7.787, 0.564, 15.699], [5.318, 8.986, 15.89], [6.32, 6.095, 16.127], [3.036, 0.24, 18.723], [4.314, 7.939, 15.409], [1.978, 5.908, 15.354], [10.186, 0.162, 16.37], [2.654, 5.997, 16.646], [7.664, 6.624, 15.507], [9.584, 5.097, 15.127], [3.484, 8.158, 19.401], [8.218, 8.537, 17.323], [3.375, 8.31, 14.343], [9.232, 6.404, 15.914], [4.956, 5.517, 19.843], [5.02, 3.342, 17.607], [8.949, 0.968, 16.644], [4.702, 1.143, 17.067], [9.183, 2.437, 16.989], [10.015, 7.575, 15.407], [5.261, 6.656, 15.07], [0.981, 9.283, 15.112], [3.204, 0.729, 17.228], [3.644, 4.92, 17.058], [6.068, 6.787, 17.462]]}, "notes_on_the_results": {"note": "This is one small cell. Its step scatters from cell to cell by 0.6 to 1.2 V, depending on the layer, so only the mean of many is a prediction. A state's shares are as the DFT code divides it among the atoms, and another division would give other shares. In 26 of the 114 cells in the mean, cutting 3 bonds or fewer would part the two films. The other 88 have a mean shift of −0.44 ± 0.13 V."}, "run_times": ["melt and quench of 2 cells with the learned potential PET-MAD, 64 runs (170 atoms): 2,610 to 5,539 s each on 4 vCPUs (AMD EPYC, Intel Xeon).", "r²SCAN relaxation, 128 runs (170 atoms): 126 to 662 s each on 16 vCPUs (AMD EPYC, Intel Xeon).", "HSE06 single point, 3 runs (170 atoms): 481 to 887 s each on 16 vCPUs (AMD EPYC, Intel Xeon)."]}